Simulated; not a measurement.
{"formula": "MgMnF4", "space_group": "Cmmm", "property": "electric field gradients and quadrupole couplings", "method": {"name": "r²SCAN+U (U = 1.7 eV on Mn)", "program": "dft", "known_error": "In our tests on 74 crystals, none a known magnet or with a U, 83 quadrupole couplings lay typically 10% from the measured ones, but small ones can be far off, and in four salts with nearly degenerate d orbitals Fe's Mössbauer splittings were mostly 1.6 to 3 times too large."}, "notes": ["The gradients are for atoms at rest. Vzz is the tensor's principal value of largest size. A coupling is the size of eQVzz/h, for the isotope's tabulated quadrupole moment Q (Stone, IAEA, INDC(NDS)-0833, 2021). A site's number counts its element's sites in the structure's order.", "The gradients are those of the magnetic state, whose order, uneven filling of the orbitals or slight distortion can give a site a gradient or an asymmetry that the structure's symmetry forbids. Where it makes a site's atoms differ, the largest is given. An NQR line leaves out the hyperfine field of that order, which would split it.", "The remaining notes are on the crystal's structure and ground state.", "In our tests on five chlorides and bromides, the gap in r²SCAN with a U was up to 1.5 eV too narrow. We have tested no fluoride, whose gap may be several eV too narrow.", "r²SCAN+U can choose the wrong magnetic order, or give one to a crystal that really has none."], "caution": "The crystal's structure or ground state is in some doubt; see the notes after the results.", "structure": {"cell": {"a": 6.771, "b": 6.739, "c": 3.164}, "sites": [["Mg", "2a", 0, 0, 0], ["Mn", "2c", 0.5, 0, 0.5], ["F", "4h", 0.1871, 0, 0.5], ["F", "4i", 0, 0.2924, 0]], "relaxed_in": "r²SCAN+U (U = 1.7 eV on Mn)", "starting_structure": "a calculated one from the Open Quantum Materials Database"}, "values": {"sites": {"Mg": {"Vzz_1e21_V_per_m2": 1.15, "asymmetry": 0.2, "isotope": "25Mg", "quadrupole_coupling_size_MHz": 5.55, "highest_NQR_line_MHz": 1.65}, "Mn": {"Vzz_1e21_V_per_m2": 1.02, "asymmetry": 0.39, "Vzz_axis": "along b", "isotope": "55Mn", "quadrupole_coupling_size_MHz": 8.18, "highest_NQR_line_MHz": 2.38}, "F1": {"Vzz_1e21_V_per_m2": -5.2, "asymmetry": 0.23}, "F2": {"Vzz_1e21_V_per_m2": -5.25, "asymmetry": 0.5}}}, "ground_state": {"method": "r²SCAN+U", "program": "dft", "energy_above_hull_meV_per_atom": 13, "magnetic_order": "ferromagnetic", "kind_of_order_is_decided_in_this_method": false}, "notes_on_the_results": {"notes": ["By Löwdin's projections, Mn's d orbitals hold 5.19 electrons, and dxy + dx²−y² − (dxz + dyz)/2 − dz² is +0.01, with z along the axis of Vzz. These counts move charge from anions to cations, so they compare only between sites with like neighbours, and to about 0.03 electron. A positive imbalance makes Vzz more positive, but uneven p orbitals, which aren't counted, often outweigh it.", "The remaining notes are on the crystal's structure and ground state.", "Another structure of this formula, one from Alexandria in space group P2_1/c, lies 7 meV per atom below the crystal.", "The magnetic order is undecided, since the lowest states are too close to rank with confidence.", "The gap depends on the order: in r²SCAN+U and on the same k-points, another state, with opposed spins and no net moment, has a gap that is 0.32 eV wider."]}, "run_times": {"this_property": ["r²SCAN+U single point with electric field gradients (6 atoms, 512 k-points, spin-polarised): 34 s on 4 vCPUs (Intel Xeon).", "r²SCAN+U single point (6 atoms, 512 k-points, spin-polarised): 42 s on 4 vCPUs (Intel Xeon).", "Together these used 5.1 vCPU-minutes."]}}